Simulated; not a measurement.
{"material": "Ge/AlAs₀.₇₅P₀.₂₅ on Ge(110)", "family": "junctions between semiconductors of different families", "design": {"substrate": "Ge", "face": "110", "first": "Ge", "second": "AlAs0.75P0.25"}, "junction": "Ge/AlAs₀.₇₅P₀.₂₅ on Ge(110)", "substrate": "Ge", "face": "110", "method": "VASP. Each layer is strained to the substrate's lattice and relaxed in r²SCAN+rVV10. Its band edges are HSE06's, plus the shift that spin–orbit coupling gives the valence edge in r²SCAN. A superlattice of the two, relaxed in r²SCAN, lines them up. An alloy's conduction edge is the centre of its lowest unfolded valley. Its valence edge comes from the centre of its cell's three top levels, split again by the standard three-band formula, with its parents' calculated splitting under this strain and the cell's own strength of spin–orbit coupling.", "check_against_measurements": {"summary": "Against 14 measured junctions between families, the barrier for holes missed by 0.38 eV on average and by up to 0.75. Ten have germanium or its tin alloy as one side, six of them from one laboratory, and all ten steps came out too large in size. Only two join a III–V to a II–VI, and both came out about 0.2 eV too small. The other two, with silicon and copper chloride, came out 0.6 eV too small, and silicon-rich layers were left out of these rules after that was seen. Ten were measured on (001), where the offset depends on the interface's make-up, and all were calculated on (110). Barriers for electrons missed by 0.34 on average, their changes were no better than predicting none, and the gaps weren't scored.", "properties": {"barrier for holes": {"bar": "missed, with values 0.38 eV off on average against a bar of 0.34, though its error in a change is 0.17 where predicting no change has 0.49", "least_change_taken_as_resolved": "0.65 eV"}}, "failed": {"barrier for electrons": "an error in a change of 0.34 eV, against a bar of 0.17 and 0.33 for predicting no change"}}, "limits": "The atoms are at rest and the interfaces abrupt. Each layer is taken as coherent and uniform, whether or not it could be grown so. This method's gaps are mostly too small, by up to about 0.3 eV in cubic III–V compounds, 0.5 in cubic II–VI ones and 0.9 in ZnO, so it can close a narrow gap that is really open. Real interfaces between families mix and dope each other, which is left out. Against the centre of the top levels in cells of 256 atoms, in r²SCAN without spin–orbit coupling, an alloy's valence edge was mostly within 0.04 eV, but up to 0.12 too low in alloys of very unlike anions, whose highest, partly localised level lay up to 0.18 above it. The small cell also mixes the valleys, so the conduction edge can lie 0.3 eV above the cell's lowest level, and is then uncertain by about 0.1.", "definition": "A barrier is the step in energy that a carrier meets in passing from the first layer into the second, as the mean of the superlattice's two interfaces. For electrons it is the second layer's conduction edge less the first's, and for holes the first layer's valence edge less the second's.", "barriers_eV": {"HSE06": {"electrons": -0.076, "holes": 1.309}, "HSE06 with spin–orbit coupling": {"electrons": -0.076, "holes": 1.342}}, "alignment_as_calculated": "of type II, with electrons in the second layer and holes in the first, whose edges lie 0.64 eV apart (within the method's error of touching), though its smaller barrier is near enough to zero for the method's error to change the type", "first_layer": {"material": "Ge", "cell": "four atoms", "unstrained_a_by_Vegards_law_A": 5.65, "mean_strain_in_plane_percent": 0.0, "strain_along_growth_axis_percent": -0.0, "mean_tensile_stress_in_plane_GPa": -0.1, "mean_bond_lengths_A": {"Ge–Ge": 2.447}, "band_gap_eV": {"HSE06": 0.812, "HSE06 with spin–orbit coupling": 0.716}, "HSE06_valleys_above_conduction_edge_eV": {"L": [-0.0, -0.0, 0.0, 0.0], "Γ": [0.09], "Δ": [0.24, 0.24, 0.24], "X": [0.44, 0.44, 0.44]}, "r2SCAN_splitting_of_top_two_valence_bands_eV": 0.0, "structure_before_relaxing": {"cell_A": [[3.995, 0.0, 0.0], [0.0, 5.65, 0.0], [0.0, 0.0, 3.995]], "symbols": ["Ge", "Ge", "Ge", "Ge"], "positions_A": [[0.0, 0.0, 0.999], [0.0, 1.412, 2.996], [1.998, 2.825, 2.996], [1.998, 4.238, 0.999]]}, "structure_after_relaxing": {"cell_A": [[3.995, 0.0, 0.0], [0.0, 5.65, 0.0], [0.0, 0.0, 3.995]], "symbols": ["Ge", "Ge", "Ge", "Ge"], "positions_A": [[0.0, 0.0, 0.999], [0.0, 1.412, 2.996], [1.998, 2.825, 2.996], [1.998, 4.238, 0.999]]}}, "second_layer": {"material": "AlAs0.75P0.25", "cell": "one special quasirandom structure of 32 atoms", "unstrained_a_by_Vegards_law_A": 5.615, "mean_strain_in_plane_percent": 0.62, "strain_along_growth_axis_percent": -0.41, "mean_tensile_stress_in_plane_GPa": 1.1, "mean_bond_lengths_A": {"Al–As": 2.454, "Al–P": 2.392}, "band_gap_eV": {"HSE06": 2.045, "HSE06 with spin–orbit coupling": 1.983}, "HSE06_valleys_above_conduction_edge_eV": {"X": [0.0, 0.0, 0.02], "Δ": [0.14, 0.15, 0.16], "L": [0.85, 0.85, 0.96, 0.96], "Γ": [1.0]}, "splitting_of_top_two_valence_bands_from_its_parents_under_this_strain_eV": 0.053, "small_cells_own_highest_level_above_the_valence_edge_eV": 0.001, "structure_before_relaxing": {"cell_A": [[7.99, 0.0, 0.0], [0.0, 11.3, 0.0], [0.0, 0.0, 7.911]], "symbols": ["Al", "As", "Al", "As", "Al", "As", "Al", "As", "Al", "As", "Al", "As", "Al", "P", "Al", "As", "Al", "As", "Al", "As", "Al", "P", "Al", "P", "Al", "As", "Al", "As", "Al", "P", "Al", "As"], "positions_A": [[0.0, 0.0, 0.989], [0.0, 1.412, 2.967], [1.998, 2.825, 2.967], [1.998, 4.238, 0.989], [0.0, 0.0, 4.945], [0.0, 1.412, 6.922], [1.998, 2.825, 6.922], [1.998, 4.238, 4.945], [0.0, 5.65, 0.989], [0.0, 7.062, 2.967], [1.998, 8.475, 2.967], [1.998, 9.888, 0.989], [0.0, 5.65, 4.945], [0.0, 7.062, 6.922], [1.998, 8.475, 6.922], [1.998, 9.888, 4.945], [3.995, 0.0, 0.989], [3.995, 1.412, 2.967], [5.993, 2.825, 2.967], [5.993, 4.238, 0.989], [3.995, 0.0, 4.945], [3.995, 1.412, 6.922], [5.993, 2.825, 6.922], [5.993, 4.238, 4.945], [3.995, 5.65, 0.989], [3.995, 7.062, 2.967], [5.993, 8.475, 2.967], [5.993, 9.888, 0.989], [3.995, 5.65, 4.945], [3.995, 7.062, 6.922], [5.993, 8.475, 6.922], [5.993, 9.888, 4.945]]}, "structure_after_relaxing": {"cell_A": [[7.99, 0.0, 0.0], [0.0, 11.3, 0.0], [0.0, 0.0, 7.908]], "symbols": ["Al", "As", "Al", "As", "Al", "As", "Al", "As", "Al", "As", "Al", "As", "Al", "P", "Al", "As", "Al", "As", "Al", "As", "Al", "P", "Al", "P", "Al", "As", "Al", "As", "Al", "P", "Al", "As"], "positions_A": [[-0.006, -0.006, 0.98], [-0.009, 1.429, 2.972], [2.0, 2.843, 2.968], [2.004, 4.254, 0.966], [0.0, -0.015, 4.951], [-0.008, 1.432, 6.914], [2.04, 2.788, 6.917], [2.004, 4.256, 4.964], [-0.003, 5.671, 0.938], [-0.007, 7.051, 2.974], [2.004, 8.471, 2.971], [2.007, 9.879, 0.964], [-0.042, 5.635, 4.994], [-0.007, 7.055, 6.911], [1.998, 8.39, 6.912], [2.006, 9.879, 4.966], [4.002, 0.031, 0.94], [4.004, 1.427, 2.972], [5.99, 2.88, 3.01], [5.986, 4.251, 0.969], [3.995, 0.022, 4.991], [4.004, 1.428, 6.913], [5.951, 2.825, 6.879], [5.985, 4.254, 4.967], [3.998, 5.68, 0.944], [4.002, 7.052, 2.974], [5.986, 8.48, 2.965], [5.984, 9.879, 0.964], [4.036, 5.644, 4.987], [4.002, 7.055, 6.911], [5.993, 8.399, 6.919], [5.984, 9.879, 4.967]]}}, "superlattice_before_relaxing": {"cell_A": [[7.99, 0.0, 0.0], [0.0, 11.3, 0.0], [0.0, 0.0, 31.797]], "symbols": ["Ge", "Ge", "Ge", "Ge", "Ge", "Ge", "Ge", "Ge", "Ge", "Ge", "Ge", "Ge", "Ge", "Ge", "Ge", "Ge", "Ge", "Ge", "Ge", "Ge", "Ge", "Ge", "Ge", "Ge", "Ge", "Ge", "Ge", "Ge", "Ge", "Ge", "Ge", "Ge", "Ge", "Ge", "Ge", "Ge", "Ge", "Ge", "Ge", "Ge", "Ge", "Ge", "Ge", "Ge", "Ge", "Ge", "Ge", "Ge", "Ge", "Ge", "Ge", "Ge", "Ge", "Ge", "Ge", "Ge", "Ge", "Ge", "Ge", "Ge", "Ge", "Ge", "Ge", "Ge", "Al", "As", "Al", "As", "Al", "As", "Al", "As", "Al", "As", "Al", "As", "Al", "P", "Al", "As", "Al", "As", "Al", "As", "Al", "P", "Al", "P", "Al", "As", "Al", "As", "Al", "P", "Al", "As", "Al", "As", "Al", "As", "Al", "As", "Al", "As", "Al", "As", "Al", "As", "Al", "P", "Al", "As", "Al", "As", "Al", "As", "Al", "P", "Al", "P", "Al", "As", "Al", "As", "Al", "P", "Al", "As"], "positions_A": [[7.99, 0.0, 0.999], [7.99, 1.412, 2.996], [1.998, 2.825, 2.996], [1.998, 4.238, 0.999], [7.99, 0.0, 4.994], [7.99, 1.412, 6.992], [1.998, 2.825, 6.992], [1.998, 4.238, 4.994], [7.99, 0.0, 8.989], [7.99, 1.412, 10.987], [1.998, 2.825, 10.987], [1.998, 4.238, 8.989], [7.99, 0.0, 12.984], [7.99, 1.412, 14.982], [1.998, 2.825, 14.982], [1.998, 4.238, 12.984], [7.99, 5.65, 0.999], [7.99, 7.062, 2.996], [1.998, 8.475, 2.996], [1.998, 9.888, 0.999], [7.99, 5.65, 4.994], [7.99, 7.062, 6.992], [1.998, 8.475, 6.992], [1.998, 9.888, 4.994], [7.99, 5.65, 8.989], [7.99, 7.062, 10.987], [1.998, 8.475, 10.987], [1.998, 9.888, 8.989], [7.99, 5.65, 12.984], [7.99, 7.062, 14.982], [1.998, 8.475, 14.982], [1.998, 9.888, 12.984], [3.995, 0.0, 0.999], [3.995, 1.412, 2.996], [5.993, 2.825, 2.996], [5.993, 4.238, 0.999], [3.995, 0.0, 4.994], [3.995, 1.412, 6.992], [5.993, 2.825, 6.992], [5.993, 4.238, 4.994], [3.995, 0.0, 8.989], [3.995, 1.412, 10.987], [5.993, 2.825, 10.987], [5.993, 4.238, 8.989], [3.995, 0.0, 12.984], [3.995, 1.412, 14.982], [5.993, 2.825, 14.982], [5.993, 4.238, 12.984], [3.995, 5.65, 0.999], [3.995, 7.062, 2.996], [5.993, 8.475, 2.996], [5.993, 9.888, 0.999], [3.995, 5.65, 4.994], [3.995, 7.062, 6.992], [5.993, 8.475, 6.992], [5.993, 9.888, 4.994], [3.995, 5.65, 8.989], [3.995, 7.062, 10.987], [5.993, 8.475, 10.987], [5.993, 9.888, 8.989], [3.995, 5.65, 12.984], [3.995, 7.062, 14.982], [5.993, 8.475, 14.982], [5.993, 9.888, 12.984], [7.984, 11.294, 16.961], [7.981, 1.429, 18.953], [2.0, 2.843, 18.949], [2.004, 4.254, 16.947], [0.0, 11.285, 20.932], [7.982, 1.432, 22.894], [2.04, 2.788, 22.897], [2.004, 4.256, 20.945], [7.988, 5.671, 16.918], [7.984, 7.051, 18.955], [2.004, 8.471, 18.952], [2.007, 9.879, 16.944], [7.948, 5.635, 20.974], [7.983, 7.055, 22.892], [1.998, 8.39, 22.893], [2.006, 9.879, 20.947], [4.002, 0.031, 16.92], [4.004, 1.427, 18.952], [5.99, 2.88, 18.99], [5.986, 4.251, 16.949], [3.995, 0.022, 20.971], [4.004, 1.428, 22.893], [5.951, 2.825, 22.86], [5.985, 4.254, 20.947], [3.998, 5.68, 16.924], [4.002, 7.052, 18.955], [5.986, 8.48, 18.946], [5.984, 9.879, 16.945], [4.036, 5.644, 20.968], [4.002, 7.055, 22.892], [5.993, 8.399, 22.9], [5.984, 9.879, 20.947], [7.984, 11.294, 24.869], [7.981, 1.429, 26.861], [2.0, 2.843, 26.857], [2.004, 4.254, 24.855], [0.0, 11.285, 28.84], [7.982, 1.432, 30.803], [2.04, 2.788, 30.806], [2.004, 4.256, 28.853], [7.988, 5.671, 24.827], [7.984, 7.051, 26.863], [2.004, 8.471, 26.86], [2.007, 9.879, 24.853], [7.948, 5.635, 28.883], [7.983, 7.055, 30.8], [1.998, 8.39, 30.801], [2.006, 9.879, 28.855], [4.002, 0.031, 24.829], [4.004, 1.427, 26.861], [5.99, 2.88, 26.899], [5.986, 4.251, 24.858], [3.995, 0.022, 28.88], [4.004, 1.428, 30.802], [5.951, 2.825, 30.768], [5.985, 4.254, 28.856], [3.998, 5.68, 24.833], [4.002, 7.052, 26.863], [5.986, 8.48, 26.854], [5.984, 9.879, 24.853], [4.036, 5.644, 28.876], [4.002, 7.055, 30.8], [5.993, 8.399, 30.808], [5.984, 9.879, 28.856]]}, "superlattice_after_relaxing": {"cell_A": [[7.99, 0.0, 0.0], [0.0, 11.3, 0.0], [0.0, 0.0, 31.797]], "symbols": ["Ge", "Ge", "Ge", "Ge", "Ge", "Ge", "Ge", "Ge", "Ge", "Ge", "Ge", "Ge", "Ge", "Ge", "Ge", "Ge", "Ge", "Ge", "Ge", "Ge", "Ge", "Ge", "Ge", "Ge", "Ge", "Ge", "Ge", "Ge", "Ge", "Ge", "Ge", "Ge", "Ge", "Ge", "Ge", "Ge", "Ge", "Ge", "Ge", "Ge", "Ge", "Ge", "Ge", "Ge", "Ge", "Ge", "Ge", "Ge", "Ge", "Ge", "Ge", "Ge", "Ge", "Ge", "Ge", "Ge", "Ge", "Ge", "Ge", "Ge", "Ge", "Ge", "Ge", "Ge", "Al", "As", "Al", "As", "Al", "As", "Al", "As", "Al", "As", "Al", "As", "Al", "P", "Al", "As", "Al", "As", "Al", "As", "Al", "P", "Al", "P", "Al", "As", "Al", "As", "Al", "P", "Al", "As", "Al", "As", "Al", "As", "Al", "As", "Al", "As", "Al", "As", "Al", "As", "Al", "P", "Al", "As", "Al", "As", "Al", "As", "Al", "P", "Al", "P", "Al", "As", "Al", "As", "Al", "P", "Al", "As"], "positions_A": [[7.988, -0.003, 1.032], [7.992, 1.506, 2.967], [1.997, 2.93, 2.982], [2.008, 4.266, 0.939], [7.99, 0.094, 4.97], [7.99, 1.504, 6.969], [1.998, 2.916, 6.984], [1.997, 4.322, 4.985], [7.99, 0.091, 8.966], [7.99, 1.505, 10.961], [1.998, 2.918, 10.98], [1.998, 4.329, 8.98], [7.99, 0.107, 12.961], [7.992, 1.44, 15.003], [1.997, 2.851, 14.916], [1.997, 4.343, 12.974], [7.99, 5.678, 0.987], [7.992, 7.164, 2.951], [2.001, 8.584, 2.988], [2.003, 9.889, 0.926], [7.991, 5.739, 4.952], [7.99, 7.151, 6.957], [1.998, 8.565, 6.982], [1.996, 9.979, 4.988], [7.99, 5.742, 8.961], [7.99, 7.153, 10.96], [1.998, 8.567, 10.982], [1.998, 9.977, 8.981], [7.991, 5.757, 12.965], [7.992, 7.096, 15.008], [1.998, 8.508, 14.923], [1.997, 9.994, 12.976], [3.998, 0.029, 0.981], [3.994, 1.509, 2.948], [5.993, 2.926, 2.969], [5.983, 4.268, 0.925], [3.996, 0.091, 4.955], [3.995, 1.503, 6.959], [5.993, 2.917, 6.979], [5.994, 4.322, 4.976], [3.996, 0.092, 8.961], [3.995, 1.504, 10.961], [5.993, 2.919, 10.984], [5.992, 4.329, 8.98], [3.996, 0.106, 12.964], [3.994, 1.441, 15.009], [5.994, 2.849, 14.931], [5.993, 4.342, 12.984], [3.996, 5.696, 1.004], [3.994, 7.167, 2.968], [5.99, 8.579, 2.994], [5.988, 9.89, 0.94], [3.995, 5.735, 4.958], [3.996, 7.15, 6.96], [5.992, 8.565, 6.983], [5.994, 9.979, 4.99], [3.995, 5.742, 8.962], [3.996, 7.153, 10.961], [5.993, 8.567, 10.981], [5.993, 9.977, 8.981], [3.995, 5.757, 12.964], [3.994, 7.096, 15.005], [5.993, 8.503, 14.915], [5.993, 9.993, 12.973], [7.988, 11.27, 16.973], [7.98, 1.347, 19.0], [1.999, 2.744, 18.974], [1.997, 4.185, 16.985], [-0.0, 11.198, 20.965], [7.983, 1.351, 22.92], [2.04, 2.708, 22.91], [2.004, 4.177, 20.958], [7.989, 5.614, 16.975], [7.982, 6.965, 19.019], [2.001, 8.37, 18.975], [1.997, 9.837, 17.002], [7.947, 5.55, 21.022], [7.984, 6.977, 22.926], [1.997, 8.31, 22.908], [2.007, 9.796, 20.959], [3.998, -0.029, 16.985], [4.005, 1.346, 19.02], [5.991, 2.785, 19.028], [5.994, 4.187, 17.004], [3.996, -0.064, 21.017], [4.003, 1.349, 22.927], [5.951, 2.742, 22.879], [5.985, 4.174, 20.972], [3.996, 5.61, 16.968], [4.003, 6.964, 19.005], [5.989, 8.384, 18.961], [5.993, 9.839, 16.986], [4.037, 5.562, 21.01], [4.002, 6.978, 22.923], [5.993, 8.319, 22.913], [5.983, 9.796, 20.957], [7.984, 11.213, 24.89], [7.982, 1.349, 26.881], [2.0, 2.76, 26.857], [2.004, 4.175, 24.863], [-0.0, 11.19, 28.852], [7.983, 1.374, 30.795], [2.049, 2.732, 30.816], [2.003, 4.172, 28.843], [7.988, 5.591, 24.852], [7.984, 6.974, 26.883], [2.003, 8.389, 26.861], [2.006, 9.801, 24.861], [7.947, 5.542, 28.892], [7.982, 6.983, 30.794], [1.997, 8.324, 30.811], [2.007, 9.794, 28.848], [4.001, -0.051, 24.853], [4.003, 1.347, 26.88], [5.989, 2.795, 26.894], [5.986, 4.173, 24.865], [3.995, -0.072, 28.889], [4.004, 1.357, 30.793], [5.943, 2.773, 30.765], [5.985, 4.17, 28.834], [3.997, 5.6, 24.857], [4.001, 6.974, 26.883], [5.986, 8.398, 26.856], [5.984, 9.802, 24.861], [4.037, 5.552, 28.887], [4.003, 6.985, 30.799], [5.993, 8.337, 30.823], [5.984, 9.794, 28.85]]}, "run_times": ["r²SCAN+rVV10 relaxation of a strained layer in VASP, 2 runs (4 to 32 atoms): 65 to 910 s each on 16 vCPUs (Intel Xeon).", "r²SCAN and HSE06 levels of a strained layer in VASP, 2 runs (4 to 32 atoms): 246 to 548 s each on 16 vCPUs (Intel Xeon).", "r²SCAN levels of a strained layer, without and with spin–orbit coupling, in VASP, 2 runs (4 to 32 atoms): 62 to 385 s each on 16 vCPUs (AMD EPYC, Intel Xeon).", "r²SCAN relaxation of the superlattice in VASP (128 atoms): 2,980 s on 60 vCPUs (AMD EPYC)."]}